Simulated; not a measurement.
{"material": "amorphous WO₃", "defect": "interstitial Ti", "method": "These results are calculated by density functional theory, in the hybrid HSE06 unless a key names another functional. The film is modelled by 6 periodic cells, with no surface, which were chosen from 7 for a low energy and a wide gap. First the learned potential PET-MAD-S 1.6 quenched them from the melt at about 70 K/ps, with springs to keep hot anions from pairing. r²SCAN then aged each by keeping whichever of over 100 local disturbances lowered it, and r²SCAN+rVV10 relaxed it to zero stress. Plain r²SCAN then relaxed its atoms once more. Each site is a random hollow of a cell. The film only relaxes about the defect, and isn't melted or annealed with it, so an impurity that was there during growth may be bonded otherwise. The search can move the defect by a bond or more, and to another place at each charge. Our plane-wave PAW DFT code relaxed each charge at fixed volume and spin, first in r²SCAN (500 eV) from distorted starts and from the neighbouring charges' structures, and then in HSE06 (450 eV) from the best of those, at Γ. Spin–orbit coupling and zero-point motion are left out. Charged cells have Kumagai and Oba's correction, and vertical levels that of Gake et al., both in our own code, with the film's dielectric constants from perturbation theory in r²SCAN, at Γ in one to three of its cells. A carrier that is trapped away from the defect gets a point charge of its own, even in a neutral cell. Where such a neutral has one pair and no spin, the defect's point charge is shifted by the dipole of the ions' moves. With a distant carrier the correction is rough, and can be off by more than the error stated below.", "known_error": "In our tests, mostly on vacancies, H and main-group guests in oxides and nitrides, a site's thermodynamic level in HSE06 moved by 0.05 eV in VASP at the same structures (root mean square), by 0.2 in a cell four times as large, and by 0.2 with 60% more starts, which moved a mean of six sites by 0.1. Most hardly moved, and a few by 1 eV or more. Those starts moved HSE06's vertical levels by 0.4 eV, and formation energies in both HSE06 and r²SCAN by 0.2, apart from two sites in Si₃N₄. Where we compared them, HSE06's gaps of such cells lay from about 1.5 eV under measured ones (SiO₂ and AlN) to about 1 over (Nb₂O₅), so whether a level near an edge is in a real film's gap isn't settled.", "check_against_measurements": "In HSE06, eleven vertical levels in amorphous oxides were 0.9 eV from measured absorption, photoemission and detrapping energies (root mean square), which misses our bar of 0.6, though an absorption also has the attraction that these leave out. The error in a change was 1.2 eV, against 2.1 for predicting none. HSE06's thermodynamic levels in two silicate glasses failed against redox potentials in melts: under 80% of pairs were in order, and changes were worse than predicting none. A melt compensates each charge and these cells don't, and the errors follow the defect's charge, by about 1 eV for each unit.", "definitions": "A level is the Fermi level at which two relaxed charges are equal in energy, whatever barrier lies between them. A vertical level keeps the atoms of its first charge, and has no attraction between electron and hole. Each method's edges are its own highest filled and lowest empty levels of the same cell with nothing added. They can be tail states, and they and the film's own traps can lie on the miscoordinated atoms that a fast quench leaves. U is the level at which a charge gains an electron less that at which it loses one. It is given only at sites where every carrier is on or beside the defect, and the spin on the Ti changes in both steps with no bond between anions made or broken, so its mean needn't be the difference of the mean levels. A carrier counts as spread if under about half of it lies in a sphere of 15 atoms' volume. So small a cell can't hold a shallow, hydrogen-like state. A state with no unpaired electron is spin-restricted. Each method has its own state of each charge, which is the lowest that it found before any correction, except that one with a spread carrier has to be 0.7 eV lower to count, and one with a carrier trapped elsewhere 0.5 eV. Charges that weren't tried can be lower, as the film itself can trap further carriers. A bond is any contact within 0.45 Å of the covalent radii's sum that no third atom bridges at over 80°. But two cations, or two anions, that have two N or O neighbours in common count as bonded only if they share a filled orbital near the gap. Formation energies have the Fermi level at the method's own valence edge, and exchange atoms with ω-Ti. They leave out what the glass itself gained, where undoing the defect shows a gain. If the Ti held all the change, its formal valence would be the charge. An atom's spin or share is that in its Voronoi cell. Where a state lists contacts between the film's cations, two that have an N or O neighbour in common appear only if they share a filled orbital near the gap. A real bond can be missing from that list.", "charges_tried": ["+4", "+3", "+2", "+1", "0"], "site": "5 of 6", "place_angstrom": [10.39, 1.3, 4.22], "the_host_cells_atoms_by_number_of_bonds_in_r2scan": {"O": {"1": 19, "2": 59, "3": 2, "4": 1}, "W": {"4": 2, "5": 11, "6": 14}}, "structure_before_relaxing_made_from_the_r2scan_host": {"lattice_angstrom": [[13.374, -1.443, -0.63], [-1.447, 11.248, -0.849], [-0.595, -0.816, 14.211]], "positions_angstrom": {"O1": [7.93, -0.95, 10.58], "O2": [1.66, 8.28, 4.82], "O3": [2.89, 4.2, 7.18], "O4": [11.06, 7.32, 10.98], "O5": [3.67, 4.47, -1.03], "O6": [5.8, 1.0, 13.65], "O7": [8.21, 0.71, 8.37], "O8": [-0.3, 8.32, -0.33], "O9": [2.09, 5.77, 5.51], "O10": [-0.54, 13.14, 4.36], "O11": [12.19, 4.43, -0.32], "O12": [3.42, 1.21, 6.12], "O13": [3.46, 5.69, 9.43], "O14": [5.84, 3.75, 13.63], "O15": [7.84, 7.04, 8.69], "O16": [6.9, 5.35, 4.56], "O17": [5.08, 8.54, 5.08], "O18": [1.64, 6.69, -0.65], "O19": [-0.4, 6.8, 5.9], "O20": [3.27, 6.13, 12.15], "O21": [5.88, 5.68, 10.24], "O22": [7.92, 1.1, 1.67], "O23": [0.51, 3.39, 12.7], "O24": [0.62, 9.84, 10.34], "O25": [-3.66, 6.85, 10.05], "O26": [6.2, 7.37, 2.68], "O27": [7.21, 4.53, 8.21], "O28": [2.78, 0.08, 9.19], "O29": [3.03, 1.44, 2.77], "O30": [1.18, 8.39, 12.4], "O31": [1.45, 4.8, 10.67], "O32": [3.33, 8.43, 0.15], "O33": [3.04, 2.9, 9.39], "O34": [4.44, 5.93, 4.45], "O35": [-1.07, 6.34, 11.54], "O36": [5.82, 9.74, 0.2], "O37": [1.35, 10.52, 0.43], "O38": [5.23, 7.59, 11.85], "O39": [3.17, 3.33, 4.43], "O40": [10.3, -0.29, 13.79], "O41": [6.89, 9.04, 7.17], "O42": [3.28, 7.71, 6.97], "O43": [6.28, 10.46, 12.46], "O44": [9.88, 5.69, 12.91], "O45": [1.31, 8.28, 1.88], "O46": [0.8, 8.83, 7.28], "O47": [7.24, 1.49, 10.84], "O48": [0.71, 10.76, 3.5], "O49": [3.08, -0.27, 13.44], "O50": [-1.12, 8.32, 9.1], "O51": [8.71, 9.03, 11.07], "O52": [9.65, 8.48, 6.99], "O53": [9.69, 0.83, 11.44], "O54": [10.35, 3.34, 11.51], "O55": [5.14, 7.86, 8.94], "O56": [5.92, 6.74, 6.68], "O57": [3.69, 9.47, 12.51], "O58": [5.3, 1.23, 9.15], "O59": [9.88, 8.29, 13.41], "O60": [4.44, -0.23, 11.14], "O61": [8.25, 2.56, 13.21], "O62": [5.25, 0.45, 1.33], "O63": [0.55, 3.44, 8.47], "O64": [4.39, 2.77, 0.71], "O65": [1.24, 6.07, 7.99], "O66": [1.91, 1.93, 0.27], "O67": [0.2, -0.36, 9.06], "O68": [4.63, 2.32, 11.52], "O69": [2.16, 1.4, 11.48], "O70": [-0.5, 0.79, 12.27], "O71": [8.54, 5.88, 6.47], "O72": [5.73, 7.0, 0.08], "O73": [8.07, 6.54, 11.33], "O74": [2.95, 8.22, 10.38], "O75": [3.34, 9.81, 3.1], "O76": [7.71, 7.84, 4.97], "O77": [8.01, 3.16, 5.9], "O78": [7.95, 3.98, 10.74], "O79": [5.28, 4.11, 6.17], "O80": [11.86, 4.17, 8.28], "O81": [4.6, 10.06, 7.61], "W82": [3.67, 4.66, 5.5], "W83": [8.65, 2.47, 11.57], "W84": [4.74, 2.51, 13.33], "W85": [8.14, 7.74, 6.88], "W86": [-2.12, 6.05, 13.2], "W87": [4.94, 8.34, 6.91], "W88": [11.49, 5.44, 9.33], "W89": [2.47, 1.43, 4.72], "W90": [1.18, 7.13, 6.41], "W91": [7.0, 0.33, 0.49], "W92": [0.9, 1.63, 12.73], "W93": [4.37, 6.98, 10.23], "W94": [9.6, 7.51, 11.92], "W95": [9.35, -0.67, 12.45], "W96": [2.31, 9.73, 11.35], "W97": [3.53, 1.15, 1.07], "W98": [1.75, 9.27, 3.33], "W99": [6.15, 7.06, 4.34], "W100": [7.21, 4.58, 6.31], "W101": [3.75, 1.37, 10.01], "W102": [1.88, 4.44, 8.73], "W103": [7.6, 5.56, 9.77], "W104": [1.95, 4.88, 12.42], "W105": [5.0, 8.32, -0.67], "W106": [-0.01, 9.82, 8.62], "W107": [1.42, 8.78, -0.11], "W108": [7.07, 0.12, 9.47], "Ti109": [10.39, 1.3, 4.22]}}, "gap_in_hse06_ev": 3.59, "gap_in_r2scan_ev": 2.62, "levels": [{"charges": "+4/+3", "above_valence_edge_in_hse06_ev": 2.48, "below_conduction_edge_in_hse06_ev": 1.11, "above_valence_edge_in_r2scan_ev": 2.06}, {"charges": "+3/+2", "above_valence_edge_in_hse06_ev": 2.98, "below_conduction_edge_in_hse06_ev": 0.61, "above_valence_edge_in_r2scan_ev": 2.31, "notes_on_hse06": ["Here a carrier lies mainly on the film's atoms beyond the defect's first neighbours at charge +2, in a trap that the film has anyway or that the defect made."]}, {"charges": "+2/+1", "above_valence_edge_in_hse06_ev": 3.1, "below_conduction_edge_in_hse06_ev": 0.49, "notes_on_hse06": ["Here a carrier lies mainly on the film's atoms beyond the defect's first neighbours at charge +2 and +1, in a trap that the film has anyway or that the defect made."]}, {"charges": "+1/0", "above_valence_edge_in_hse06_ev": null, "below_conduction_edge_in_hse06_ev": null, "notes_on_hse06": ["Here there is no value, as our model of point charges can't reliably place the carriers of charge 0."]}], "vertical_levels": [{"from_charge": "+3", "to_charge": "+4", "above_valence_edge_in_hse06_ev": 0.78, "below_conduction_edge_in_hse06_ev": 2.81}], "gained_by_the_glass_itself_in_hse06_ev": 0.13, "states_in_hse06": [{"charge": "+4", "unpaired_electrons": 0, "lowest_of_the_charges_tried_at_fermi_levels": "unknown, as one charge has no reliable energy", "formation_energy_in_r2scan_ev": -12.24, "correction_included_in_hse06_ev": 1.58, "bonds_of_the_added_Ti": "O at 1.67, O at 1.81, O at 1.82 Å", "unpaired_electrons_tried_in_either_method": [0], "starts": {"HSE06": 2, "r²SCAN": 8}, "largest_force_ev_per_angstrom": 0.032, "relaxed_positions_of_atoms_that_moved_over_0.15_angstrom": {"O1": [6.96, -0.62, 10.36], "O2": [1.5, 8.12, 4.75], "O3": [3.09, 4.23, 7.22], "O4": [10.41, 8.23, 13.51], "O5": [3.5, 4.4, -0.99], "O6": [5.69, 1.09, 14.23], "O7": [7.24, 0.76, 6.9], "O8": [-0.45, 8.27, -0.48], "O10": [1.03, 12.43, 4.88], "O12": [5.33, 1.43, 4.98], "O13": [3.74, 5.69, 9.58], "O14": [5.55, 3.77, 13.93], "O15": [8.12, 7.18, 8.51], "O16": [6.97, 5.42, 4.43], "O17": [5.22, 8.53, 4.99], "O19": [-0.4, 6.65, 6.1], "O20": [3.26, 6.12, 12.34], "O21": [6.3, 6.02, 10.24], "O22": [7.27, 0.95, 2.67], "O23": [0.34, 3.43, 12.61], "O25": [-3.47, 6.84, 9.59], "O26": [6.42, 7.37, 2.51], "O27": [7.29, 4.72, 8.06], "O29": [2.69, 1.35, 2.81], "O32": [3.16, 8.48, 0.14], "O33": [3.13, 2.88, 9.52], "O35": [-1.48, 6.2, 11.57], "O36": [5.55, 9.79, 0.46], "O37": [1.06, 10.49, 0.33], "O39": [3.5, 3.29, 4.43], "O40": [10.48, 0.17, 14.22], "O42": [3.45, 7.57, 6.81], "O43": [6.29, 10.86, 13.39], "O44": [9.72, 5.59, 13.26], "O45": [1.13, 8.32, 1.79], "O46": [0.96, 8.75, 7.29], "O47": [8.12, 1.5, 9.42], "O48": [2.31, 10.62, 3.37], "O50": [-0.8, 7.97, 9.14], "O51": [8.23, 9.07, 12.05], "O52": [9.71, 8.72, 6.67], "O53": [9.19, 0.62, 11.77], "O54": [10.04, 3.13, 11.9], "O56": [6.16, 6.74, 6.58], "O57": [3.66, 9.59, 12.63], "O59": [7.89, 7.46, 14.25], "O60": [4.31, -0.28, 11.22], "O61": [7.23, 2.36, 12.1], "O62": [4.9, 0.41, 1.56], "O63": [0.77, 3.44, 8.41], "O64": [4.01, 2.71, 0.82], "O65": [1.43, 6.08, 8.03], "O66": [1.56, 1.87, 0.17], "O67": [0.18, -0.68, 9.21], "O68": [4.5, 2.13, 11.79], "O69": [1.98, 1.38, 11.46], "O70": [-0.79, 0.95, 12.12], "O71": [8.62, 5.98, 6.27], "O72": [5.57, 7.07, 0.21], "O73": [8.74, 6.63, 11.11], "O74": [3.09, 8.2, 10.44], "O75": [3.63, 8.19, 2.92], "O76": [7.78, 7.94, 4.8], "O77": [7.75, 3.14, 5.71], "O78": [8.22, 4.03, 10.32], "O79": [5.36, 4.32, 6.2], "O80": [12.0, 3.73, 8.29], "O81": [4.57, 10.05, 7.17], "W83": [8.54, 2.36, 11.07], "W84": [4.6, 2.45, 13.59], "W85": [8.24, 7.92, 6.66], "W86": [-2.34, 5.96, 13.36], "W87": [5.05, 8.28, 6.79], "W88": [11.63, 5.11, 9.17], "W89": [3.53, 1.27, 4.44], "W91": [6.7, 0.39, 1.16], "W92": [0.62, 1.7, 12.65], "W93": [4.65, 7.02, 10.23], "W94": [9.0, 7.47, 12.97], "W95": [9.26, -0.45, 13.25], "W96": [2.39, 9.59, 11.39], "W97": [3.12, 1.09, 0.92], "W98": [2.11, 8.81, 3.22], "W99": [6.26, 7.09, 4.14], "W100": [7.23, 4.81, 6.28], "W101": [3.54, 1.33, 10.26], "W102": [2.06, 4.45, 8.73], "W103": [8.02, 5.82, 9.69], "W105": [4.87, 8.36, -0.57], "W106": [0.09, 9.64, 8.68], "W107": [1.24, 8.74, -0.16], "W108": [6.74, 0.28, 8.96], "Ti109": [7.1, 1.47, 5.38]}}, {"charge": "+3", "unpaired_electrons": 1, "carriers": "on or beside the defect", "lowest_of_the_charges_tried_at_fermi_levels": "unknown, as one charge has no reliable energy", "formation_energy_in_r2scan_ev": -10.18, "correction_included_in_hse06_ev": 1.12, "bonds_of_the_added_Ti": "O at 1.75, O at 1.91, O at 1.94 Å", "atoms_with_most_spin": [{"atom": "Ti109", "spin": 0.94}], "other_minima": [{"uncorrected_energy_over_this_in_hse06_ev": 0.16, "unpaired_electrons": 1, "carriers": "some trapped elsewhere in the film"}], "unpaired_electrons_tried_in_either_method": [1], "starts": {"HSE06": 4, "r²SCAN": 13}, "largest_force_ev_per_angstrom": 0.039, "relaxed_positions_of_atoms_that_moved_over_0.15_angstrom": {"O1": [7.2, -0.67, 10.29], "O2": [1.52, 8.08, 4.74], "O3": [3.14, 4.24, 7.25], "O4": [10.47, 8.25, 13.54], "O5": [3.52, 4.4, -0.98], "O6": [5.68, 1.06, 14.07], "O7": [7.47, 0.65, 7.15], "O8": [-0.45, 8.31, -0.45], "O9": [2.15, 5.63, 5.5], "O10": [1.34, 12.34, 5.06], "O11": [12.19, 4.48, -0.16], "O12": [5.46, 1.35, 4.97], "O13": [3.74, 5.68, 9.61], "O14": [5.61, 3.79, 13.87], "O15": [8.12, 7.26, 8.56], "O16": [7.02, 5.45, 4.5], "O19": [-0.35, 6.59, 6.06], "O20": [3.25, 6.11, 12.34], "O21": [6.28, 6.11, 10.27], "O22": [7.41, 1.03, 2.36], "O25": [-3.49, 6.84, 9.63], "O26": [6.44, 7.37, 2.57], "O27": [7.32, 4.79, 8.13], "O29": [2.83, 1.36, 2.84], "O32": [3.17, 8.49, 0.14], "O35": [-1.46, 6.28, 11.59], "O36": [5.6, 9.78, 0.42], "O37": [1.09, 10.49, 0.36], "O39": [3.57, 3.23, 4.48], "O40": [10.47, 0.23, 14.21], "O41": [6.9, 9.18, 7.12], "O42": [3.42, 7.56, 6.81], "O43": [6.31, 10.8, 13.14], "O44": [9.72, 5.63, 13.29], "O45": [1.14, 8.28, 1.8], "O46": [0.97, 8.72, 7.26], "O47": [8.06, 1.63, 9.5], "O48": [2.36, 10.57, 3.32], "O50": [-0.83, 7.99, 9.11], "O51": [8.4, 9.13, 11.95], "O52": [9.65, 8.85, 6.74], "O53": [9.34, 0.68, 11.69], "O54": [10.1, 3.2, 11.88], "O56": [6.15, 6.79, 6.61], "O57": [3.67, 9.58, 12.62], "O59": [7.88, 7.57, 14.18], "O61": [7.31, 2.32, 12.22], "O62": [4.95, 0.41, 1.48], "O63": [0.78, 3.45, 8.38], "O64": [4.1, 2.73, 0.8], "O65": [1.45, 6.07, 8.04], "O66": [1.66, 1.9, 0.23], "O67": [0.22, -0.68, 9.12], "O68": [4.54, 2.2, 11.72], "O70": [-0.68, 0.87, 12.2], "O71": [8.67, 6.07, 6.34], "O72": [5.56, 7.05, 0.23], "O73": [8.78, 6.68, 11.13], "O75": [3.66, 8.1, 2.89], "O76": [7.77, 7.99, 4.85], "O78": [8.15, 4.12, 10.45], "O79": [5.44, 4.29, 6.22], "O80": [11.98, 3.73, 8.35], "O81": [4.48, 10.05, 7.22], "W83": [8.55, 2.44, 11.1], "W84": [4.63, 2.49, 13.52], "W85": [8.22, 7.99, 6.72], "W86": [-2.33, 6.01, 13.39], "W88": [11.61, 5.13, 9.19], "W89": [3.72, 1.21, 4.53], "W91": [6.78, 0.37, 0.94], "W92": [0.72, 1.65, 12.69], "W93": [4.56, 7.07, 10.25], "W94": [9.05, 7.53, 12.96], "W95": [9.36, -0.42, 13.13], "W97": [3.24, 1.12, 1.03], "W98": [2.15, 8.75, 3.2], "W99": [6.28, 7.11, 4.2], "W100": [7.32, 4.85, 6.33], "W101": [3.58, 1.32, 10.22], "W102": [2.06, 4.45, 8.74], "W103": [7.98, 5.88, 9.73], "W105": [4.88, 8.34, -0.56], "W106": [0.1, 9.62, 8.63], "W107": [1.25, 8.77, -0.15], "W108": [6.8, 0.27, 8.94], "Ti109": [7.29, 1.48, 5.61]}}, {"charge": "+2", "unpaired_electrons": 2, "carriers": "some trapped elsewhere in the film", "lowest_of_the_charges_tried_at_fermi_levels": "unknown, as one charge has no reliable energy", "formation_energy_in_r2scan_ev": -7.87, "correction_included_in_hse06_ev": 0.74, "bonds_of_the_added_Ti": "O at 1.81, O at 1.83, O at 1.93 Å", "atoms_with_most_spin": [{"atom": "Ti109", "spin": 0.97}, {"atom": "W89", "spin": 0.57, "from_the_added_atom_angstrom": 3.7, "bonds": "O at 1.67, O at 1.89, O at 1.95, O at 1.98, O at 2.04 Å"}, {"atom": "W97", "spin": 0.13, "from_the_added_atom_angstrom": 6.1, "bonds": "O at 1.81, O at 1.86, O at 1.90, O at 1.92, O at 1.97, O at 2.00 Å"}], "other_minima": [{"uncorrected_energy_over_this_in_hse06_ev": 0.19, "unpaired_electrons": 2}, {"uncorrected_energy_over_this_in_hse06_ev": 0.61, "unpaired_electrons": 0}], "unpaired_electrons_tried_in_either_method": [0, 2], "starts": {"HSE06": 9, "r²SCAN": 17}, "largest_force_ev_per_angstrom": 0.027, "relaxed_positions_of_atoms_that_moved_over_0.15_angstrom": {"O1": [7.35, -0.67, 10.2], "O2": [1.56, 8.06, 4.74], "O3": [3.19, 4.26, 7.28], "O4": [10.5, 8.3, 13.51], "O5": [3.47, 4.35, -1.0], "O6": [5.66, 1.02, 14.01], "O7": [7.59, 0.64, 7.22], "O8": [-0.44, 8.32, -0.44], "O9": [2.17, 5.61, 5.51], "O10": [1.23, 12.33, 5.07], "O11": [12.16, 4.52, -0.14], "O12": [5.52, 1.33, 5.06], "O13": [3.78, 5.67, 9.63], "O14": [5.55, 3.75, 13.92], "O15": [8.19, 7.33, 8.52], "O16": [7.05, 5.48, 4.48], "O17": [5.2, 8.56, 4.99], "O18": [1.49, 6.68, -0.7], "O19": [-0.33, 6.58, 6.06], "O20": [3.23, 6.07, 12.38], "O21": [6.34, 6.2, 10.22], "O22": [7.43, 1.04, 2.28], "O23": [0.37, 3.36, 12.62], "O25": [-3.44, 6.86, 9.63], "O26": [6.45, 7.39, 2.55], "O27": [7.4, 4.84, 8.12], "O29": [2.83, 1.35, 2.86], "O32": [3.17, 8.46, 0.13], "O35": [-1.43, 6.29, 11.61], "O36": [5.61, 9.75, 0.4], "O37": [1.1, 10.51, 0.3], "O39": [3.64, 3.27, 4.53], "O40": [10.42, 0.29, 14.22], "O41": [6.92, 9.21, 7.07], "O42": [3.46, 7.54, 6.79], "O43": [6.29, 10.77, 13.08], "O44": [9.73, 5.68, 13.26], "O45": [1.17, 8.36, 1.79], "O46": [1.0, 8.71, 7.25], "O47": [7.96, 1.73, 9.56], "O48": [2.42, 10.54, 3.37], "O50": [-0.77, 7.96, 9.1], "O51": [8.45, 9.2, 11.91], "O52": [9.66, 8.93, 6.67], "O53": [9.31, 0.75, 11.68], "O54": [10.11, 3.23, 11.88], "O55": [5.16, 8.0, 8.83], "O56": [6.19, 6.83, 6.6], "O59": [7.9, 7.63, 14.11], "O61": [7.3, 2.42, 12.28], "O62": [4.94, 0.39, 1.47], "O63": [0.82, 3.46, 8.36], "O64": [4.12, 2.71, 0.81], "O65": [1.48, 6.07, 8.04], "O66": [1.69, 1.87, 0.23], "O67": [0.22, -0.74, 9.09], "O68": [4.52, 2.17, 11.71], "O70": [-0.65, 0.83, 12.2], "O71": [8.71, 6.13, 6.31], "O72": [5.57, 7.04, 0.23], "O73": [8.85, 6.76, 11.09], "O75": [3.7, 8.08, 2.85], "O76": [7.79, 8.03, 4.82], "O78": [8.16, 4.21, 10.5], "O79": [5.51, 4.34, 6.26], "O80": [12.01, 3.71, 8.37], "O81": [4.47, 10.06, 7.22], "W82": [3.86, 4.71, 5.52], "W83": [8.51, 2.52, 11.13], "W84": [4.59, 2.45, 13.53], "W85": [8.24, 8.04, 6.69], "W86": [-2.33, 6.04, 13.38], "W88": [11.65, 5.13, 9.2], "W89": [3.69, 1.22, 4.61], "W90": [1.26, 7.0, 6.38], "W91": [6.77, 0.35, 0.89], "W92": [0.75, 1.63, 12.69], "W93": [4.52, 7.13, 10.23], "W94": [9.09, 7.58, 12.91], "W95": [9.35, -0.37, 13.11], "W97": [3.22, 1.11, 1.11], "W98": [2.21, 8.76, 3.22], "W99": [6.29, 7.13, 4.19], "W100": [7.37, 4.89, 6.32], "W101": [3.61, 1.31, 10.2], "W102": [2.09, 4.46, 8.75], "W103": [8.01, 5.96, 9.71], "W106": [0.14, 9.62, 8.61], "W107": [1.26, 8.76, -0.16], "W108": [6.83, 0.28, 8.91], "Ti109": [7.23, 1.54, 5.69]}}, {"charge": "+1", "unpaired_electrons": 3, "carriers": "some trapped elsewhere in the film", "lowest_of_the_charges_tried_at_fermi_levels": "unknown, as one charge has no reliable energy", "correction_included_in_hse06_ev": 0.42, "bonds_of_the_added_Ti": "O at 1.81, O at 1.82, O at 1.93 Å", "atoms_with_most_spin": [{"atom": "Ti109", "spin": 0.98}, {"atom": "W89", "spin": 0.61, "from_the_added_atom_angstrom": 3.7, "bonds": "O at 1.67, O at 1.89, O at 1.95, O at 1.98, O at 2.05 Å"}, {"atom": "W97", "spin": 0.59, "from_the_added_atom_angstrom": 6.1, "bonds": "O at 1.81, O at 1.94, O at 1.95, O at 1.96, O at 1.98, O at 1.99 Å"}, {"atom": "W107", "spin": 0.13, "from_the_added_atom_angstrom": 7.8, "bonds": "O at 1.80, O at 1.81, O at 1.82, O at 1.96, O at 2.01, O at 2.12 Å"}], "other_minima": [{"uncorrected_energy_over_this_in_hse06_ev": 0.16, "unpaired_electrons": 3}], "unpaired_electrons_tried_in_either_method": [1, 3], "starts": {"HSE06": 5, "r²SCAN": 16}, "largest_force_ev_per_angstrom": 0.024, "relaxed_positions_of_atoms_that_moved_over_0.15_angstrom": {"O1": [7.36, -0.66, 10.18], "O2": [1.54, 8.07, 4.74], "O3": [3.23, 4.27, 7.28], "O4": [10.48, 8.29, 13.5], "O6": [5.71, 0.98, 13.96], "O7": [7.58, 0.68, 7.2], "O8": [-0.46, 8.31, -0.44], "O9": [2.17, 5.61, 5.51], "O10": [1.22, 12.32, 5.07], "O11": [12.09, 4.52, -0.13], "O12": [5.52, 1.33, 5.04], "O13": [3.81, 5.67, 9.63], "O14": [5.58, 3.7, 14.09], "O15": [8.23, 7.35, 8.46], "O16": [7.04, 5.49, 4.44], "O17": [5.2, 8.58, 4.97], "O19": [-0.32, 6.58, 6.08], "O20": [3.19, 6.19, 12.31], "O21": [6.37, 6.22, 10.15], "O22": [7.46, 1.0, 2.32], "O25": [-3.4, 6.9, 9.59], "O26": [6.42, 7.4, 2.52], "O27": [7.44, 4.85, 8.07], "O29": [2.81, 1.34, 2.86], "O33": [3.14, 2.87, 9.5], "O35": [-1.42, 6.3, 11.59], "O36": [5.63, 9.73, 0.38], "O37": [1.11, 10.46, 0.3], "O39": [3.63, 3.26, 4.54], "O40": [10.42, 0.31, 14.23], "O41": [6.94, 9.22, 7.02], "O42": [3.47, 7.55, 6.77], "O43": [6.31, 10.76, 13.1], "O44": [9.68, 5.69, 13.22], "O45": [1.15, 8.32, 1.8], "O46": [1.02, 8.71, 7.25], "O47": [7.95, 1.76, 9.56], "O48": [2.42, 10.53, 3.36], "O50": [-0.71, 7.95, 9.1], "O51": [8.45, 9.21, 11.89], "O52": [9.67, 8.95, 6.58], "O53": [9.26, 0.79, 11.7], "O54": [10.12, 3.26, 11.84], "O55": [5.18, 8.01, 8.79], "O56": [6.21, 6.84, 6.55], "O59": [7.87, 7.63, 14.08], "O61": [7.29, 2.54, 12.28], "O62": [4.98, 0.41, 1.48], "O63": [0.84, 3.47, 8.33], "O64": [4.09, 2.76, 0.76], "O65": [1.51, 6.08, 8.04], "O66": [1.66, 1.88, 0.15], "O67": [0.21, -0.77, 9.1], "O68": [4.5, 2.15, 11.73], "O69": [2.02, 1.34, 11.44], "O70": [-0.73, 0.93, 12.17], "O71": [8.73, 6.14, 6.24], "O72": [5.56, 7.01, 0.17], "O73": [8.87, 6.8, 11.04], "O75": [3.69, 8.06, 2.86], "O76": [7.78, 8.04, 4.76], "O77": [8.03, 3.3, 5.79], "O78": [8.2, 4.24, 10.44], "O79": [5.53, 4.33, 6.22], "O80": [12.04, 3.71, 8.36], "O81": [4.49, 10.08, 7.19], "W82": [3.87, 4.71, 5.51], "W83": [8.52, 2.56, 11.13], "W84": [4.63, 2.42, 13.6], "W85": [8.26, 8.05, 6.63], "W86": [-2.33, 6.07, 13.39], "W88": [11.69, 5.14, 9.18], "W89": [3.68, 1.22, 4.6], "W90": [1.27, 7.0, 6.38], "W91": [6.76, 0.33, 0.94], "W92": [0.71, 1.66, 12.67], "W93": [4.53, 7.15, 10.2], "W94": [9.07, 7.59, 12.88], "W95": [9.34, -0.35, 13.12], "W97": [3.19, 1.07, 1.11], "W98": [2.2, 8.75, 3.21], "W99": [6.27, 7.15, 4.16], "W100": [7.39, 4.9, 6.27], "W101": [3.62, 1.33, 10.25], "W102": [2.11, 4.47, 8.75], "W103": [8.04, 5.98, 9.66], "W106": [0.18, 9.65, 8.62], "W107": [1.28, 8.72, -0.17], "W108": [6.83, 0.32, 8.9], "Ti109": [7.22, 1.55, 5.66]}}, {"charge": "0", "unpaired_electrons": 2, "carriers": "some trapped elsewhere in the film", "lowest_of_the_charges_tried_at_fermi_levels": "unknown, as one charge has no reliable energy", "bonds_of_the_added_Ti": "O at 1.79, O at 1.83, O at 1.94 Å", "atoms_with_most_spin": [{"atom": "Ti109", "spin": 0.97}, {"atom": "W89", "spin": 0.6, "from_the_added_atom_angstrom": 3.7, "bonds": "O at 1.67, O at 1.89, O at 1.95, O at 1.98, O at 2.05 Å"}, {"atom": "W101", "spin": -0.57, "from_the_added_atom_angstrom": 5.8, "bonds": "O at 1.83, O at 1.87, O at 1.90, O at 1.97, O at 2.02, O at 2.04 Å"}, {"atom": "W97", "spin": 0.57, "from_the_added_atom_angstrom": 6.1, "bonds": "O at 1.81, O at 1.95, O at 1.95, O at 1.96, O at 1.97, O at 1.98 Å"}], "other_minima": [{"uncorrected_energy_over_this_in_hse06_ev": 0.06, "unpaired_electrons": 2}, {"uncorrected_energy_over_this_in_hse06_ev": 0.43, "unpaired_electrons": 2}], "unpaired_electrons_tried_in_either_method": [0, 2, 4], "starts": {"HSE06": 3, "r²SCAN": 10}, "largest_force_ev_per_angstrom": 0.029, "relaxed_positions_of_atoms_that_moved_over_0.15_angstrom": {"O1": [7.29, -0.64, 10.25], "O2": [1.54, 8.06, 4.76], "O3": [3.32, 4.32, 7.26], "O4": [10.47, 8.27, 13.51], "O6": [5.7, 0.98, 13.96], "O7": [7.55, 0.69, 7.19], "O8": [-0.47, 8.3, -0.42], "O9": [2.19, 5.62, 5.45], "O10": [1.17, 12.37, 5.06], "O11": [12.1, 4.5, -0.12], "O12": [5.48, 1.34, 5.04], "O13": [3.85, 5.65, 9.66], "O14": [5.58, 3.69, 14.06], "O15": [8.26, 7.35, 8.47], "O16": [7.1, 5.52, 4.42], "O17": [5.24, 8.6, 4.99], "O19": [-0.3, 6.54, 6.13], "O20": [3.18, 6.2, 12.34], "O21": [6.41, 6.22, 10.16], "O22": [7.47, 1.0, 2.29], "O25": [-3.37, 6.89, 9.59], "O26": [6.43, 7.44, 2.52], "O27": [7.47, 4.85, 8.06], "O29": [2.81, 1.35, 2.84], "O32": [3.2, 8.5, 0.18], "O33": [3.09, 2.92, 9.54], "O34": [4.61, 5.99, 4.45], "O35": [-1.41, 6.29, 11.61], "O36": [5.63, 9.72, 0.38], "O37": [1.11, 10.46, 0.31], "O39": [3.63, 3.28, 4.53], "O40": [10.41, 0.25, 14.25], "O41": [6.96, 9.23, 7.06], "O42": [3.49, 7.56, 6.75], "O43": [6.3, 10.74, 13.07], "O44": [9.68, 5.66, 13.23], "O45": [1.14, 8.32, 1.82], "O46": [1.02, 8.72, 7.24], "O47": [8.04, 1.72, 9.54], "O48": [2.36, 10.55, 3.38], "O50": [-0.67, 7.9, 9.11], "O51": [8.44, 9.18, 11.88], "O52": [9.69, 8.97, 6.58], "O53": [9.3, 0.77, 11.71], "O54": [10.14, 3.25, 11.84], "O55": [5.19, 8.0, 8.8], "O56": [6.24, 6.85, 6.55], "O59": [7.85, 7.59, 14.06], "O61": [7.31, 2.5, 12.24], "O62": [4.98, 0.41, 1.48], "O63": [0.87, 3.49, 8.23], "O64": [4.08, 2.77, 0.75], "O65": [1.59, 6.09, 8.04], "O66": [1.66, 1.86, 0.14], "O67": [0.19, -0.83, 9.11], "O68": [4.5, 2.13, 11.73], "O69": [1.95, 1.35, 11.45], "O70": [-0.78, 0.96, 12.17], "O71": [8.75, 6.16, 6.24], "O72": [5.55, 7.0, 0.2], "O73": [8.91, 6.77, 11.04], "O75": [3.69, 8.1, 2.9], "O76": [7.79, 8.07, 4.77], "O77": [8.07, 3.31, 5.77], "O78": [8.22, 4.22, 10.42], "O79": [5.58, 4.35, 6.17], "O80": [12.05, 3.66, 8.39], "O81": [4.51, 10.07, 7.21], "W82": [3.86, 4.74, 5.51], "W83": [8.55, 2.54, 11.11], "W84": [4.61, 2.42, 13.59], "W85": [8.27, 8.06, 6.63], "W86": [-2.31, 6.06, 13.4], "W87": [5.05, 8.34, 6.81], "W88": [11.72, 5.11, 9.19], "W89": [3.65, 1.24, 4.6], "W90": [1.29, 6.96, 6.45], "W91": [6.75, 0.32, 0.93], "W92": [0.67, 1.68, 12.66], "W93": [4.55, 7.14, 10.22], "W94": [9.06, 7.56, 12.87], "W95": [9.34, -0.38, 13.11], "W97": [3.19, 1.06, 1.09], "W98": [2.18, 8.76, 3.24], "W99": [6.28, 7.16, 4.16], "W100": [7.41, 4.91, 6.25], "W101": [3.62, 1.28, 10.27], "W102": [2.18, 4.36, 8.79], "W103": [8.07, 5.97, 9.64], "W106": [0.19, 9.64, 8.61], "W107": [1.28, 8.72, -0.15], "W108": [6.83, 0.32, 8.93], "Ti109": [7.18, 1.59, 5.68]}}]}